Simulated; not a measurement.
{"formula": "WTe2", "space_group": "P6_3/mmc", "property": "point defect", "of": {"defect": "W vacancy"}, "method": {"name": "HSE06 supercell at one k-point, with the atoms held where r²SCAN+rVV10 left them after a search in PBEsol, and corrected for its size", "program": "VASP 6.6.1, with our DFT code for the band gap and the permittivities, our DFT code for the step to the valence-band top, and pydefect 0.10.1 for the correction", "known_error": "This sort of defect wasn't checked systematically, but donors' levels deeper than 0.1 eV were 0.3 eV from measured ones on average, and anion vacancies' 0.5 eV. Any check of this hybrid's levels against measurement, here or in the notes, used r²SCAN's step from the supercell's highest filled level to the valence-band top. None was repeated with the hybrid's own step, which is used here. That step is calculated in our DFT code, and is taken to be the same in VASP."}, "notes": ["Charges from +2 to −4 were calculated, in a supercell of 54 atoms whose images lie 10.6 Å apart. There, at one mean-value k-point, away from Γ, VASP relaxed 43 defect structures with PBEsol, and then, with r²SCAN+rVV10, the best at each charge that the defect held. A relaxation stops, often at its first step in the second functional, once it is predicted to gain under 4 meV more in the first or 8 meV in the second, and that gain is counted. One that runs out of steps may have up to 50 meV left. The size correction (after Kumagai and Oba) uses a static permittivity of 8.3 to 18.5 by axis.", "Each charge's spin was chosen at a k-point that splits degenerate levels, and in PBEsol unless another came close there, so a higher one may be the true one.", "The remaining notes are on the crystal's structure and ground state.", "A real form can lie above another if it is made at high pressure or temperature. DFT can also misrank two forms, as r²SCAN puts rutile above anatase, and hcp Co above bcc.", "Without spin–orbit coupling, a narrow gap in r²SCAN+rVV10 of a compound of Sb, Te, Hg or Tl can be too wide as well as too narrow.", "With spin–orbit coupling a gap in r²SCAN+rVV10 is usually too narrow, so it needn't be nearer the real one than the gap without."], "caution": "The crystal's structure or ground state is in some doubt; see the notes after the results.", "structure": {"cell": {"a": 3.539, "c": 14.212}, "sites": [["W", "2c", "1/3", "2/3", 0.25], ["Te", "4f", "1/3", "2/3", 0.6234]], "relaxed_in": "r²SCAN+rVV10", "starting_structure": "a calculated one from the Materials Project"}, "values": {"host_band_gap_eV": 1.24, "stable_charges": [2, 1, 0, -1, -2], "transition_levels": [{"charges": "+2/+1", "above_valence_band_eV": 0.01, "below_conduction_band_eV": 1.23}, {"charges": "+1/0", "above_valence_band_eV": 0.31, "below_conduction_band_eV": 0.93}, {"charges": "0/-1", "above_valence_band_eV": 0.72, "below_conduction_band_eV": 0.52}, {"charges": "-1/-2", "above_valence_band_eV": 1.08, "below_conduction_band_eV": 0.16}]}, "ground_state": {"method": "r²SCAN+rVV10", "program": "our DFT code", "energy_above_hull_meV_per_atom": 30, "magnetic_order": "none"}, "notes_on_the_results": {"notes": ["VASP then ran HSE06 on seven of the defect's structures and on the perfect cell, with the atoms held. Those are the states that were stable in r²SCAN or might become so, and the hybrid hasn't tested any other charge. The valence-band top is the perfect cell's highest level, moved by HSE06's own step from its k-point to the true top, and the gap of 1.2 eV is HSE06's by our DFT code. These values leave out spin–orbit coupling, which narrows the ground state's gap by 0.19 eV. The step from the perfect cell's highest filled level to the valence-band top is 0.22 eV, by two HSE06 runs in our DFT code on r²SCAN+rVV10's structures: the perfect supercell at its one k-point, and the crystal's own cell on a k-mesh. Having only one k-point shifts that level, usually downwards through the exact exchange, and counting the step from it cancels that error.", "A hybrid can put a charge's structures and spins in another order than r²SCAN+rVV10 does, and tends to favour bonds between anions. So any other one that r²SCAN+rVV10 had relaxed was to be repeated too, if by r²SCAN+rVV10's differences of energy it would come within 0.2 eV of being stable in HSE06, or within 0.8 eV where it has more such bonds than r²SCAN+rVV10's choice. That added five runs, at a charge of 0, −1, −2 and −3, but none of them changes the stable states.", "As the Fermi level rises through the gap, the defect's charge goes from +2 to +1, then 0, then −1, then −2. (+2/+1) lies 0.01 eV above the valence-band top and 1.23 eV below the conduction-band bottom. (+1/0) lies 0.31 eV above the valence-band top and 0.93 eV below the conduction-band bottom. (0/−1) lies 0.72 eV above the valence-band top and 0.52 eV below the conduction-band bottom. (−1/−2) lies 1.08 eV above the valence-band top and 0.16 eV below the conduction-band bottom.", "Counting from the valence-band top, the study from r²SCAN+rVV10's energies, in the same gap, has (+2/+1) at 0.12 eV; (+1/0) at 0.33 eV; (0/−1) at 0.74 eV; (−1/−2) at 1.04 eV.", "At a charge of −2, with two unpaired electrons and 71% of the atoms' spin on four W, its 6 nearest Te (at first 2.72 Å away) move by up to 0.3 Å inwards. At a charge of −1, with one unpaired electron and 74% of the atoms' spin on four W and four Te, its 6 nearest Te (at first 2.72 Å away) move by up to 0.3 Å inwards. At a charge of 0, with two unpaired electrons and 77% of the atoms' spin on four W and four Te, its 6 nearest Te (at first 2.72 Å away) move by up to 0.3 Å inwards. At a charge of +1, with one unpaired electron and 49% of the atoms' spin on two W, its 6 nearest Te (at first 2.72 Å away) move about 0.15 Å inwards. At a charge of +2, its 6 nearest Te (at first 2.72 Å away) move about 0.15 Å inwards.", "At a charge of −2 or above, the vacancy's holes can bond the anions around it in many ways. So further starting structures brought those anions together, or moved one towards the empty site. The most promising new structures, if any, were also relaxed in r²SCAN+rVV10, and count where it finds them clearly lower. A still lower one isn't ruled out. That near the valence-band top, and at so high a charge, (+2/+1) may not lie in the gap at all, given the error of the correction for the cell's size. That near the conduction-band bottom, and at so high a charge, (−1/−2) may not lie in the gap at all, given the error of the correction for the cell's size. Not every starting structure settled in the search for a distortion that traps a hole at a charge of −4, so a lower state at a charge of −3 may have been missed.", "The remaining notes are on the crystal's structure and ground state.", "The crystal lies 30 meV per atom above another structure of this formula, one from the Materials Project in space group Pmn2_1."]}, "run_times": {"this_property": ["Our DFT code, r²SCAN single point, 2 runs (6 atoms): 4 s (98 k-points) and 4 s (363 k-points) on 4 vCPUs (AMD EPYC 9R45).", "Our DFT code, r²SCAN single point with band energies, 4 runs (6 atoms): from 4 s (98 k-points, bands at 24 k-points) to 9 s (128 k-points, bands at 4 k-points) on 4 vCPUs, summing to 25 s.", "Our DFT code, HSE06 single point with band energies (6 atoms, 128 k-points, bands at 2 k-points): 77 s on 16 vCPUs (Intel Xeon).", "Our DFT code, r²SCAN DFPT Γ-point phonons, permittivity and Born charges with their ground state (6 atoms, 243 k-points, further k-points of its own for the field's response): 71 s on 4 vCPUs (AMD EPYC 9R45).", "pydefect, finite-size charge corrections, 50 runs: 2 to 6 s each on 4 vCPUs, summing to 2.4 min.", "Our DFT code, HSE06 single point of the perfect supercell for the step to the valence-band top (54 atoms, 1 k-point): 17 s on 16 vCPUs (Intel Xeon).", "Our DFT code, HSE06 single point with band edges for the step to the valence-band top (6 atoms, 128 k-points): 6 s on 16 vCPUs (Intel Xeon).", "Its runs, timed or not, include those on the perfect crystal, and the semilocal search for the defect's structures."]}}